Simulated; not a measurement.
{"formula": "Ni5Ga2Sb", "space_group": "I4/mmm", "property": "Bader charges", "method": {"name": "r²SCAN, with Bader's analysis of the density", "program": "our DFT code", "known_error": "In our tests on over 100 crystals, our DFT code's and VASP's mean charges of an element differed by 0.01 e in the median, and by about 0.3 e at most, in perchlorates, where our DFT code's match a calculation with all the electrons."}, "notes": ["Sites are numbered by element in the order of the structure's list, and are given only where an element's atoms differ by 0.05 e or more.", "A Bader charge is not an oxidation state: in a salt it's usually smaller, and in an alloy it also counts how the atoms share the space.", "Our own script averages the atoms' charges, and gives any maximum of the density on a bond between two like atoms of a non-metal or metalloid to those atoms.", "Electrons between the atoms, as in an electride, count as an atom's unless the density has a maximum there.", "The values leave out spin–orbit coupling."], "caution": "The crystal's structure or ground state is in some doubt; see the notes after the results.", "structure": {"cell": {"a": 3.746, "c": 14.005}, "sites": [["Ni", "2a", 0, 0, 0], ["Ni", "8g", 0, 0.5, 0.1317], ["Ga", "4e", 0, 0, 0.2448], ["Sb", "2b", 0, 0, 0.5]], "relaxed_in": "r²SCAN", "starting_structure": "a calculated one from the Alexandria database"}, "values": {"mean_charges_e": {"Ni": -0.18, "Ga": 0.31, "Sb": 0.25}, "charges_of_unlike_sites_e": {"Ni1": -0.07, "Ni2": -0.2}, "mean_basin_volumes_Å3": {"Ni": 11.6, "Ga": 11.7, "Sb": 16.9}}, "ground_state": {"method": "r²SCAN", "program": "our DFT code", "energy_above_hull_meV_per_atom": 93, "magnetic_order": "ferromagnetic", "kind_of_order_is_decided_in_this_method": false}, "notes_on_the_results": {"notes": ["The remaining notes are on the crystal's structure and ground state.", "The magnetic order is undecided, since the lowest states are too close to rank with confidence. DFT often gives a metal weak moments that the real one lacks, so this one's may not be real."]}, "run_times": {"this_property": ["Our DFT code, r²SCAN single point with Bader charges (8 atoms, 1,125 k-points, spin-polarised): 1.7 min on 4 vCPUs (AMD EPYC)."]}}